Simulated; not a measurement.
{"material": "amorphous SiO₂/largely crystalline HfO₂ with an oxide layer of 75% Lu and 25% W", "family": "dipole layers between amorphous silica and largely crystalline hafnia", "design": {"dopant": "W", "codopant": "Lu", "share": 75}, "added_cations_1e14_per_cm2": {"Lu": 5.44, "W": 1.81}, "method": "Learned potentials made this structure. NEP89 quenched the two films, and PET-MAD relaxed them, and then, with every mass set to 25 u, melted the middle of the stack at 5000 K, held it at 3200 K for 4.5 ps, cooled it to 1400 K in 9 ps and then to 100 K, and relaxed it. r²SCAN in our DFT code at 500 eV (PAW, Γ point, dipole correction) then relaxed it for up to 12 steps, towards 0.12 eV/Å. Atoms tagged 0 stayed where the potentials put them, and those tagged 2 moved as one body. The undoped stacks' and crystalline oxides' values were calculated beforehand in our DFT code, with the same PAW files. A threshold shift is the vacuum step of a blank, which is the same stack with a layer of HfO₂, less this stack's.", "check_against_measurements": {"summary": "This method missed its check against measured shifts twice. At first, against the stack with no layer, only three of La, Al, Y, Mg and Sc had the right sign, where four were asked. The blank was brought in after that, and Ti, Ta, Sr and three lanthanides were tried, the last with Y standing in for them in the melt. Differences between layers were then 0.32 V off (root mean square), where 0.25 was allowed and predicting no change gives 0.44. Against the blank, ten of the 11 shifts were too negative, and two of the three measured as positive weren't reproduced. The most negative shift was about twice the largest reported for it, and for the four new elements with negative measured shifts, differences were no better than predicting none. So the check supports a large change's direction, and not its size. Most measured doses are unknown, and two values are inferred from abstracts. The other elements, and the gap, thickness and energy, are unchecked.", "properties": {"threshold shift": {"bar": "missed, with differences between layers 0.32 V off, where 0.25 was allowed and predicting no change gives 0.44, and two of three measured positive shifts not reproduced", "least_change_taken_as_resolved": "0.75 V"}}}, "limits": "There is no silicon channel, gate metal or fixed charge, and the layer was put at the interface by hand. The potentials have no explicit long-range electrostatics. PET-MAD's energies favour large dipoles more than r²SCAN's do, so it probably exaggerates differences between layers. The slab's free faces can set its gap. The melt's height is fixed by an assumed volume for each oxide, which the added thickness mostly repeats.", "zero_of_the_shifts": "The blank only adds HfO₂ to HfO₂, which should shift nothing, yet its vacuum step lies 0.26 ± 0.05 V from that of the stack with no layer, for an unknown cause. So the zero of these shifts is unsure by about that much, and those from the blank were mostly more negative than the measured ones. This layer's mean shift is negative from the blank and positive from the stack with no layer, so the calculation doesn't show which way it moves a threshold.", "cells": 127, "threshold_shift_V": {"mean": -0.104, "standard_error": 0.07}, "added_thickness_angstrom": {"mean": 2.9, "standard_error": 0.025}, "slab_gap_r2SCAN_plus_HSE06_opening_eV": {"mean": 4.2, "standard_error": 0.061}, "energy_per_cation_from_crystalline_oxide_eV": {"mean": 0.099, "standard_error": 0.032}, "single_cells_shifts_V": [1.05, -2.19, -0.19, -0.38, -1.73, 0.82, -0.29, -0.58, -0.16, 1.01, 0.45, -0.24, 0.45, -0.63, 0.62, 0.29, -0.34, -0.43, 0.58, 0.28, -0.98, -0.69, -0.87, -0.46, 1.09, 1.8, -0.82, -2.85, -0.14, 0.17, -0.67, -0.91, -0.27, -0.72, 0.39, 0.16, -0.06, -0.74, -0.21, 1.0, -0.09, 0.55, 0.03, 0.95, 0.42, 0.14, -0.58, -0.76, 0.56, 0.75, -0.22, 0.41, 0.76, 0.35, -0.76, 0.54, 0.36, -0.47, 0.22, -0.82, 0.02, -0.7, -0.11, -0.69, -1.2, -1.09, -0.32, 0.91, 0.93, -0.5, -1.33, 1.07, 1.42, 0.38, -0.14, -1.37, -0.06, -1.07, -1.46, -0.83, 0.0, -0.07, -1.01, -0.37, 0.29, -0.44, -0.05, -0.97, 0.65, 0.47, 0.62, 0.23, -0.36, 0.24, 0.82, -0.82, 0.15, 0.09, -0.81, -0.66, -0.5, -0.04, -0.59, 0.67, 0.78, -0.2, -0.64, -0.61, -0.36, -0.55, 0.66, -0.48, -0.09, -0.02, 1.29, -0.09, 0.32, -0.78, -0.87, 0.33, 1.13, 0.19, 0.24, -2.51, 1.47, 1.12, 0.15], "report": "Means over 127 cells, each ± its standard error. Learned potentials melted, quenched and relaxed them, and r²SCAN relaxed their middles further.\nLeft out: 1 because the gap was under 0.2 eV.\nThreshold shift from the blank: −0.10 ± 0.07 V. Single cells scatter by 0.79 V, with quartiles of −0.64, −0.09 and +0.41 V.\nThat is a dipole of −0.04 ± 0.03 D for each added cation, counted positive where the hafnia's side is positive.\nFrom the stack with no layer, the shift would be +0.16 ± 0.07 V. The check against measurements didn't settle which zero is better. The two zeros give opposite signs here.\nFormal ionic charges on the same atoms, with no electronic screening, would give +0.17 ± 0.32 V from the blank.\nIn 4 of the cells, HSE06 at fixed atoms moves the shift by −0.03 ± 0.03 V. That isn't included.\nNo measured shift was compared for Lu.\nNo measured shift was compared for W.\nLu: effective coordination number 5.2, with Lu–O bonds of 2.20 Å. Of its oxygens, 41% also bind Si and 52% Hf. Its depths have a standard deviation of 2.1 Å.\nW: effective coordination number 4.5, with W–O bonds of 1.83 Å. Of its oxygens, 15% also bind Si and 46% Hf. Its depths have a standard deviation of 1.4 Å.\nAgainst the stack with no layer, Si–O–Si bridges change by −1.9 ± 0.2 a cell, and oxygens on just one Si by +3.9 ± 0.4. Against the blank, whose HfO₂ itself opens about two bridges, they change by +0.1 ± 0.2 and −0.2 ± 0.3.\nThickness added to the stack with no layer: +2.90 ± 0.02 Å. The melt was held 2.94 Å taller, by an assumed 40.5 Å³ for each added cation with its oxygen, so this thickness mostly repeats an input.\nGap of the whole slab: 4.20 ± 0.06 eV, against 5.09 in the blank. It is r²SCAN's mean of 3.08 eV, plus the 1.12 eV that HSE06 adds in 4 of the cells.\nIn r²SCAN the highest filled state lies 92% on O, with 20% in the two unmelted outer layers. In r²SCAN the lowest empty state lies 52% on W, 39% on O, with 2% in the two unmelted outer layers. A state's shares are as our DFT code divides it among the atoms, and another division would give other shares.\nEnergy to take in a cation from Lu₂O₃ (space group 206, relaxed in r²SCAN in VASP) and WO₃ (space group 14, relaxed in r²SCAN in VASP): +0.10 ± 0.03 eV. It includes what the fast quench leaves in the glass.\nr²SCAN's root mean square force on the melted atoms was 0.19 eV/Å before it relaxed them. The largest force left in a cell has a median of 0.10 eV/Å, and is at most 1.69.", "run_times": ["melt and quench of 2 cells with the learned potential PET-MAD, 64 runs (167 atoms): 3,317 to 6,830 s each on 4 vCPUs (AMD EPYC).", "r²SCAN relaxation in our DFT code, 128 runs (167 atoms): 148 to 882 s each on 16 vCPUs (AMD EPYC, Intel Xeon).", "HSE06 single point in our DFT code, 4 runs (167 atoms): 535 to 853 s each on 16 vCPUs (AMD EPYC, Intel Xeon)."]}